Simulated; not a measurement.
{"formula": "Mg4SnN4", "space_group": "P-1", "property": "orbital make-up of the electronic states", "method": {"name": "r²SCAN, with Löwdin's projections of the states", "program": "our DFT code", "known_error": "In our tests on 61 crystals, our DFT code and VASP agreed within 0.05 eV on a centre and 1 point on a share nine times in ten, but another choice of orbitals often changes a share by 10 to 60% of itself, and typically moves a centre by 0.1 eV, or by 0.3 for an early metal's d and 0.7 for a metal's p."}, "notes": ["Our DFT code projects the states on free atoms' orbitals, made orthogonal by Löwdin's method, and our own script averages over energy, so counts and shares are approximate.", "A shell's centre is the mean energy of the middle 80% of its filled states, over all its element's atoms, and its marks are the means around their 10% and 90% points. Its count includes its share of the bonds, so a formally empty shell has one too.", "What a shell has below the lowest energy that is counted, as in the 2s bands of N, O and F, is left out, so its count can be short.", "Energies are from the valence-band top, and states are counted down to −12 eV, or −17 for Sn 5s. A shell may have gaps between its marks, so its centre is a mean and needn't be a level. Weight in a distant band can pull a mark far out, and the centre too.", "The shares of the highest filled and the lowest empty state are means over any states that are degenerate with them. Those within 0.3 eV can differ, since a flatter band nearby can outweigh that state.", "These states are calculated without spin–orbit coupling, which would split Sn 5p.", "The remaining notes are on the crystal's structure and ground state.", "The gap in r²SCAN is typically 20 to 30% too narrow, by our tests."], "caution": "Some of these results are doubtful; see the notes after them.", "values": {"filled_shells": {"Sn 5s": {"electrons_per_atom": 1.0, "centre_eV": -8.73, "lower_mark_eV": -14.7, "upper_mark_eV": -5.3}, "Sn 5p": {"electrons_per_atom": 1.3, "centre_eV": -3.45, "lower_mark_eV": -4.4, "upper_mark_eV": -1.7}, "N 2p": {"electrons_per_atom": 4.8, "centre_eV": -1.99, "lower_mark_eV": -4.5, "upper_mark_eV": -0.5}}, "shares_within_0.3_eV_of_the_valence_band_top_percent": {"N 2p": 95, "the rest": 4}, "shares_within_0.3_eV_of_the_conduction_band_bottom_percent": {"N 2p": 17, "Sn 5s": 4, "Sn 5p": 4, "the rest": 74}, "shares_of_the_highest_filled_state_percent": {"N 2p": 96, "the rest": 3}, "shares_of_the_lowest_empty_state_percent": {"N 2p": 8, "Sn 5s": 4, "Sn 5p": 4, "the rest": 83}}, "structure": {"cell": {"a": 5.537, "b": 5.578, "c": 8.358, "alpha": 70.9, "beta": 83.19, "gamma": 68.42}, "sites": [["Mg", "2i", 0.2235, 0.3318, 0.2826], ["Mg", "2i", 0.2361, 0.5594, 0.9271], ["Mg", "2i", 0.2396, 0.989, 0.0808], ["Mg", "2i", 0.2525, 0.7436, 0.5012], ["Sn", "2i", 0.229, 0.1166, 0.7173], ["N", "2i", 0.0024, 0.0922, 0.3038], ["N", "2i", 0.0074, 0.3116, 0.8849], ["N", "2i", 0.3457, 0.3399, 0.5016], ["N", "2i", 0.4973, 0.8, 0.8975]], "relaxed_in": "r²SCAN", "starting_structure": "a calculated one from the Alexandria database"}, "ground_state": {"method": "r²SCAN", "program": "our DFT code", "energy_above_hull_meV_per_atom": 61, "magnetic_order": "none"}, "notes_on_the_results": {"notes": ["The rest of the states lies in shells that aren't named, such as most elements' outer s, or in no orbital, as between the atoms. At the conduction-band bottom it is so large that the named shells are a poor description. Most metals' empty p shells aren't projected on, so their neighbours' counts and shares take in part of that weight."]}, "run_times": {"this_property": ["Our DFT code, r²SCAN single point with density of states (18 atoms, 100 k-points, 847-point k-mesh for the density of states): 36 s on 16 vCPUs (AMD EPYC)."]}}